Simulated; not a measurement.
{"formula": "SrIr2Zn", "space_group": "R-3m", "property": "orbital make-up of the electronic states", "method": {"name": "r²SCAN, with Löwdin's projections of the states", "program": "our DFT code", "known_error": "In our tests on 61 crystals, our DFT code and VASP agreed within 0.05 eV on a centre and 1 point on a share nine times in ten, but another choice of orbitals often changes a share by 10 to 60% of itself, and typically moves a centre by 0.1 eV, or by 0.3 for an early metal's d and 0.7 for a metal's p."}, "notes": ["Our DFT code projects the states on free atoms' orbitals, made orthogonal by Löwdin's method, and our own script averages over energy, so counts and shares are approximate.", "A shell's centre is the mean energy of the middle 80% of its filled states, over all its element's atoms, and its marks are the means around their 10% and 90% points. Its count includes its share of the bonds, so a formally empty shell has one too.", "In our tests against measurement (in arXiv:1505.05245 and arXiv:2007.11150), r²SCAN put the d states of Zn and Cd 1.6 to 3.2 eV too high.", "Energies are from the Fermi level, and states are counted down to −12 eV, or −17 for Zn 3d. A shell may have gaps between its marks, so its centre is a mean and needn't be a level. Weight in a distant band can pull a mark far out, and the centre too.", "Densities of states are of both spins, and are converged to about 5%, except beside narrow peaks and in dips. Those at the Fermi level are averaged over about 0.1 eV, so beside a steep edge they take in its tail.", "The rest of the states lies in shells that aren't named, such as most elements' outer s, or in no orbital, as between the atoms. Most metals' empty p shells aren't projected on, so their neighbours' counts and shares take in part of that weight.", "The empty d shell of Sr is projected on for the shares, and not for the counts.", "The d shell of Sr is wide enough to take in part of the neighbours' states, so its weight at the Fermi level can be too high.", "These states are calculated without spin–orbit coupling, which would split Ir 5d."], "caution": "The crystal's structure or ground state is in some doubt; see the notes after the results.", "structure": {"cell": {"a": 4.414, "c": 16.207}, "sites": [["Sr", "3a", 0, 0, 0], ["Ir", "6c", 0, 0, 0.1778], ["Zn", "3b", 0, 0, 0.5]], "relaxed_in": "r²SCAN", "starting_structure": "a calculated one from the Alexandria database"}, "values": {"filled_shells": {"Ir 5d": {"electrons_per_atom": 8.3, "centre_eV": -2.8, "lower_mark_eV": -5.2, "upper_mark_eV": -0.6}, "Zn 3d": {"electrons_per_atom": 9.9, "centre_eV": -7.37, "lower_mark_eV": -7.8, "upper_mark_eV": -6.4}}, "states_at_the_fermi_level_per_eV_per_atom": 0.73, "mean_states_per_eV_per_atom_in_ranges_from_the_fermi_level": {"−1.5 to 0 eV": 0.69, "−0.3 to 0 eV": 1.01, "0 to 0.3 eV": 0.45, "0 to 1.5 eV": 0.53}, "shares_at_the_fermi_level_percent": {"Ir 5d": 88, "Sr 4d": 3, "Zn 3d": 1, "the rest": 8}, "states_at_the_fermi_level_per_eV_per_atom_of_its_element": {"Sr 4d": 0.081, "Ir 5d": 1.27, "Zn 3d": 0.037}}, "ground_state": {"method": "r²SCAN", "program": "our DFT code", "energy_above_hull_meV_per_atom": 66, "magnetic_order": "ferromagnetic", "kind_of_order_is_decided_in_this_method": false}, "notes_on_the_results": {"notes": ["Within 1.5 eV of the Fermi level the density of states, per eV and atom and averaged over about 0.1 eV, is highest (1.06) at −0.20 eV. It stays above half of that from −0.42 to +0.13 eV. Within 1.5 eV of the Fermi level it is lowest (0.24) at −0.60 eV.", "The remaining notes are on the crystal's structure and ground state.", "The magnetic order is undecided, since the lowest states are too close to rank with confidence. DFT often gives a metal weak moments that the real one lacks, so this one's may not be real."]}, "run_times": {"this_property": ["Our DFT code, r²SCAN single point with density of states, 2 runs (4 atoms, 10×10×10 k-mesh, 18×18×18 k-mesh for the density of states, spin-polarised): 33 to 35 s each on 16 vCPUs (AMD EPYC).", "Of these, the runs added for the analysis of the shells (methods run: r²SCAN) used 8.8 vCPU-minutes.", "Of these, the runs added for the analysis of the Fermi level (methods run: r²SCAN) used 9.3 vCPU-minutes.", "A calculation may also rest on runs that weren't added for it."]}}